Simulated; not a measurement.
{"molecule": "TiH(iPr)3", "what": "How hydridotriisopropyltitanium ionises, takes up an electron and breaks into ions, in the gas", "formula": "C9H22Ti", "ligands": {"iPr": "isopropyl"}, "about": "Each species is calculated as one molecule in vacuum, in its lowest form found. Molecules are chosen to fill series, and some have never been made.", "series": ["The ions of MH(iPr)3, in the gas", "The ions of TiHX3, in the gas", "Ions by the loss of H from MH(iPr)3, in the gas", "Ions by the loss of H from TiHX3, in the gas", "Ions by the loss of iPr from MH(iPr)3, in the gas", "Ions by the loss of X from TiHX3, in the gas"], "method": {"program": "PySCF 2.15.1, with density fitting. Our own code converges most of its orbitals, by direct minimisation, moves the atoms, and does some of its sums in a faster order.", "structures": "Relaxed in ωB97X-D3(BJ) and def2-TZVP (def2-SVP on C and H past 12 atoms), with core potentials beyond Kr, and with diffuse s and p functions for an anion. Differences of its forces gave the harmonic vibrations. Hirshfeld's charges and spins rest on spherical, spin-restricted Hartree–Fock atoms in their ground configurations, with fractional fillings.", "search": "A neutral's shapes, conformers and spins were searched with the learned potential OrbMol-v2, and then with DFT. Each ion was relaxed in its likely spins, first in def2-SVP, from the neutral's structure, from forms that the potential proposed and, with up to 8 atoms, from stretched and bent ones. It's the lowest form that any start reached, even if its bonds changed. Other isomers weren't searched for, and may lie lower.", "energies": "Differences of single points on those structures, with all electrons and scalar relativity (X2C), in x2c-TZVPPall with diffuse s, p and d functions (on H, x2c-TZVPall with a diffuse s). Each electronic state is the lowest found in ωB97X-D3(BJ), and the other methods start from it. Open shells are unrestricted, and so is a singlet where that was found to lower it. The main method is ωB97M-V, whose VV10 term is added after convergence, and B2GP-PLYP is a double hybrid. Each species has the spin that is lowest in ωB97M-V, unless all three other functionals put another lower. PBE0, and r²SCAN more so, tend to spread a hole or an extra electron too widely, which makes such ions too stable. An anion counts only if it holds its electron, in ωB97M-V and at its own structure, since the energy of one that doesn't depends on the basis.", "shared_terms": "Every method's value includes the same spin–orbit shift, from two-component X2C with Boettger's screening, in a split-valence basis, with 30% exact and 70% non-collinear Slater exchange, whose spin part is scaled where a transition metal's spin would otherwise change. In tests that scaling itself lowered a state by up to 0.14 eV (2% of an ionisation energy), and which states had it isn't recorded. The shift can also miss much of a degenerate level's lowering, which matters most in small radicals of heavy metals. Adiabatic values and thresholds are for 0 K, with the same unscaled zero-point energies. Vertical ones have none. An affinity is positive where the anion lies below the neutral.", "neutrals_whose_search_was_refined_in_PBE0-D3(BJ)_in_dft": ["TiH(iPr)3", "Ti(iPr)3", "iPr"]}, "checks_against_measurements": ["On 24 measured vertical ionisation energies of transition metals' compounds (d⁰ and d¹⁰ halides and oxides, metallocenes and two carbonyls), ωB97M-V is off by a mean of 0.22 eV (2.3%), which passes the limit of 5% that was set beforehand, as do its trends. It had no case like this one, so this counts as unchecked.", "On 23 measured adiabatic ionisation energies of transition metals' compounds (small oxides, carbonyls, Cp compounds and three monofluorides), ωB97M-V is off by a mean of 0.22 eV (2.9%), which passes the limit of 5% that was set beforehand, as do its trends. It had no case like this one, so this counts as unchecked.", "On 36 measured adiabatic electron affinities of transition metals' compounds (mostly oxides and carbonyls, with only two halides), ωB97M-V is off by a mean of 0.20 eV (9.8%), which passes the limit of 12% that was set beforehand, as do its trends. It had no case like this one, so this counts as unchecked.", "On 14 measured vertical detachment energies (two thirds of them of metal halides' closed-shell anions), ωB97M-V is off by a mean of 0.13 eV (2.7%), but that is too few to judge. It gave no value for 1 more. Its mean signed error is -2.0%, and its largest is 0.22 eV. Its differences between related molecules are 17% off, and 5 of the 5 that are clearly not zero have the right sign. The other methods' mean errors are PBE0-D3(BJ) 11.1% on 14, r²SCAN-D4 15.0% on 14, B2GP-PLYP-D3(BJ) 5.4% on 14, CCSD(T) 1.2% on 14.", "On 16 measured thresholds of dissociative ionisation (of halomethanes, three hydrides and three carbonyls), ωB97M-V is off by a mean of 0.25 eV (2.1%), which passes the limit of 3% that was set beforehand, as do its trends. It had no case like this one, so this counts as unchecked.", "Vertical affinities and the other thresholds have no check of their own."], "check_of_the_search": "120 of these molecules, of up to 25 atoms, were drawn at random and calculated again from other starts, with twice the search. Of 63 main-group ones, 59 kept their ionisation energies and adiabatic affinity within 0.05 eV (about 0.5% of an ionisation energy), and in 1 a value changed by over 0.2 eV or only one search found the ion. Of 57 with a transition metal, 54 kept their ionisation energies and adiabatic affinity within 0.05 eV (about 0.5% of an ionisation energy), and in none a value changed by over 0.2 eV or only one search found the ion.", "check_in_a_second_code": "Psi4 1.11 repeated ωB97M-V's single points for 56 small molecules drawn at random, from its own first guess and with no search for the electronic state. Of 99 adiabatic ionisation energies and affinities, 88 agree within 0.02 eV (about 0.2% of an ionisation energy, or 1% of an affinity), and 9 differ by over 0.1 eV. In 8 of those Psi4's total energies are the higher, as they would be if it stopped in a higher state. The median difference is 0.3 meV. ", "doubts": ["For 53 smaller compounds of Ti(IV), ωB97M-V's adiabatic affinities were a median 0.24 eV (14%) above CCSD(T)'s, its covalent bond energies 0.31 eV (8%) below, and its thresholds of attachment 0.37 eV (15%) below. The double hybrid's medians were within about 0.1 eV.", "Some of these results are doubtful; see the notes after them."], "ionisation": {"vertical_ionisation_energy": {"eV": {"ωB97M-V": 8.31, "PBE0-D3(BJ)": 7.99, "r²SCAN-D4": 7.75, "B2GP-PLYP-D3(BJ)": 8.44}, "agreement": "They agree on its sign, and span 0.69 eV (8% of ωB97M-V's).", "of_which_eV": {"spin–orbit": 0.0}}, "adiabatic_ionisation_energy": {"the_ion_is": "rearranged", "eV": {"ωB97M-V": 5.57, "PBE0-D3(BJ)": 5.52, "r²SCAN-D4": 5.7, "B2GP-PLYP-D3(BJ)": 5.75}, "agreement": "They agree on its sign, and span 0.23 eV (4% of ωB97M-V's).", "of_which_eV": {"zero-point": 0.21, "spin–orbit": 0.0}}, "the_ion's_relaxation_from_the_neutral's_structure_in_ωB97M-V_eV": -2.95, "the_orbital_that_is_emptied_in_ωB97M-V": {"percent_on": {"C 2p": 64, "H 1s": 18, "Ti 3d": 8, "Ti 4s": 6}, "rms_radius_Å": 2.3, "without_that_electron_it_is_a": "doublet"}, "notes": ["TiH(iPr)3⁺ has 4 new Ti–H contacts at a bonding distance (2.06, 2.13, 2.15, 2.17 Å) and 1 new C–H contact at a bonding distance (1.12 Å).", "A spectrum is unlikely to show the adiabatic value, since that form is so unlike the neutral, and a barrier may lie between them."]}, "attachment": {"vertical_electron_affinity": {"eV": {"ωB97M-V": 0.42, "PBE0-D3(BJ)": 0.3, "r²SCAN-D4": 0.2, "B2GP-PLYP-D3(BJ)": 0.12}, "agreement": "They agree on its sign, and span 0.30 eV (71% of ωB97M-V's).", "of_which_eV": {"spin–orbit": 0.0}}, "adiabatic_electron_affinity": {"eV": {"ωB97M-V": 0.99, "PBE0-D3(BJ)": 0.84, "r²SCAN-D4": 0.63, "B2GP-PLYP-D3(BJ)": 0.69}, "agreement": "They agree on its sign, and span 0.36 eV (36% of ωB97M-V's).", "of_which_eV": {"zero-point": 0.13, "spin–orbit": 0.0}}, "anion's_vertical_detachment_energy": {"eV": {"ωB97M-V": 1.27, "PBE0-D3(BJ)": 1.08, "r²SCAN-D4": 0.83, "B2GP-PLYP-D3(BJ)": 0.92}, "agreement": "They agree on its sign, and span 0.44 eV (35% of ωB97M-V's).", "of_which_eV": {"spin–orbit": 0.0}}, "the_ion's_relaxation_from_the_neutral's_structure_in_ωB97M-V_eV": -0.45, "the_extra_electron's_orbital_in_the_relaxed_anion_in_ωB97M-V": {"percent_on": {"Ti 3d": 94}, "rms_radius_Å": 1.1, "without_that_electron_it_is_a": "singlet"}}, "breaking": {"a_threshold_is": "The least energy that an electron has to bring, for two parts at rest in their lowest forms. An ion can appear later than that, since no barrier or rate of breaking is calculated, and attachment happens only at the molecule's resonances, which aren't calculated either. A negative threshold means that the step gives out energy. To break a bond into neutrals or an ion pair, an electron usually has to excite the molecule first, which can take several eV more than the energy given. Only the breaks that are listed were calculated, and another, such as one within a ligand or the loss of H2 or HX, may need less.", "breaks": [{"parts": [{"species": "Ti(iPr)3", "name": "triisopropyltitanium", "spins": {"Ti(iPr)3": "doublet", "Ti(iPr)3⁺": "singlet", "Ti(iPr)3⁻": "triplet"}, "in_ωB97M-V_eV": {"adiabatic ionisation energy": 5.31, "adiabatic electron affinity, to Ti(iPr)3⁻ (rearranged)": 0.46}, "notes": ["Ti(iPr)3 has 3 further Ti–H contacts at a bonding distance (2.05, 2.07, 2.19 Å) and 2 further Ti–C contacts at a bonding distance (2.45, 2.47 Å).", "Ti(iPr)3⁻ has 3 stretched or broken Ti–H bonds (3.03, 3.17, 3.24 Å)."]}, {"species": "H", "name": "hydrogen atom", "spins": {"H": "doublet", "H⁺": "singlet", "H⁻": "singlet"}, "in_ωB97M-V_eV": {"adiabatic ionisation energy": 13.45, "adiabatic electron affinity": 0.76}}], "thresholds": [{"bond dissociation energy at 0 K": "TiH(iPr)3 → Ti(iPr)3 + H", "eV": {"ωB97M-V": 2.78, "PBE0-D3(BJ)": 2.72, "r²SCAN-D4": 2.89, "B2GP-PLYP-D3(BJ)": 2.96}, "agreement": "They agree on its sign, and span 0.24 eV (9% of ωB97M-V's).", "of_which_eV": {"zero-point": -0.19, "spin–orbit": 0.0}}, {"dissociative ionisation": "e⁻ + TiH(iPr)3 → Ti(iPr)3⁺ + H + 2 e⁻", "eV": {"ωB97M-V": 8.09, "PBE0-D3(BJ)": 7.87, "r²SCAN-D4": 7.92, "B2GP-PLYP-D3(BJ)": 7.94}, "agreement": "They agree on its sign, and span 0.22 eV (3% of ωB97M-V's).", "of_which_eV": {"zero-point": -0.13, "spin–orbit": 0.0}, "dissociation_energy_of_TiH(iPr)3⁺_into_these_in_ωB97M-V_eV": 2.52}, {"dissociative ionisation": "e⁻ + TiH(iPr)3 → Ti(iPr)3 + H⁺ + 2 e⁻", "eV": {"ωB97M-V": 16.23, "PBE0-D3(BJ)": 16.35, "r²SCAN-D4": 16.49, "B2GP-PLYP-D3(BJ)": 16.54}, "agreement": "They agree on its sign, and span 0.31 eV (2% of ωB97M-V's).", "of_which_eV": {"zero-point": -0.19, "spin–orbit": 0.0}, "dissociation_energy_of_TiH(iPr)3⁺_into_these_in_ωB97M-V_eV": 10.66}, {"dissociative attachment": "e⁻ + TiH(iPr)3 → Ti(iPr)3⁻ (rearranged) + H", "eV": {"ωB97M-V": 2.32, "PBE0-D3(BJ)": 2.26, "r²SCAN-D4": 2.5, "B2GP-PLYP-D3(BJ)": 2.53}, "agreement": "They agree on its sign, and span 0.27 eV (12% of ωB97M-V's).", "of_which_eV": {"zero-point": -0.29, "spin–orbit": 0.0}, "dissociation_energy_of_TiH(iPr)3⁻_into_these_in_ωB97M-V_eV": 3.31}, {"dissociative attachment": "e⁻ + TiH(iPr)3 → Ti(iPr)3 + H⁻", "eV": {"ωB97M-V": 2.02, "PBE0-D3(BJ)": 2.13, "r²SCAN-D4": 2.21, "B2GP-PLYP-D3(BJ)": 2.46}, "agreement": "They agree on its sign, and span 0.44 eV (22% of ωB97M-V's).", "of_which_eV": {"zero-point": -0.19, "spin–orbit": 0.0}, "dissociation_energy_of_TiH(iPr)3⁻_into_these_in_ωB97M-V_eV": 3.01}, {"ion pair": "e⁻ + TiH(iPr)3 → Ti(iPr)3⁺ + H⁻ + e⁻", "eV": {"ωB97M-V": 7.33, "PBE0-D3(BJ)": 7.28, "r²SCAN-D4": 7.24, "B2GP-PLYP-D3(BJ)": 7.43}, "agreement": "They agree on its sign, and span 0.19 eV (3% of ωB97M-V's).", "of_which_eV": {"zero-point": -0.13, "spin–orbit": 0.0}}]}, {"parts": [{"species": "TiH(iPr)2", "name": "hydridodiisopropyltitanium", "spins": {"TiH(iPr)2": "doublet", "TiH(iPr)2⁺": "singlet", "TiH(iPr)2⁻": "triplet"}, "in_ωB97M-V_eV": {"adiabatic ionisation energy": 5.7, "adiabatic electron affinity, to TiH(iPr)2⁻ (rearranged)": 0.63}, "notes": ["TiH(iPr)2 has 4 further Ti–H contacts at a bonding distance (2.14 Å).", "TiH(iPr)2⁻ has 4 stretched or broken Ti–H bonds (3.24, 3.27, 3.34, 3.36 Å)."]}, {"species": "iPr", "name": "isopropyl radical", "spins": {"iPr": "doublet", "iPr⁺": "singlet", "iPr⁻": "singlet"}, "in_ωB97M-V_eV": {"adiabatic ionisation energy": 7.24, "adiabatic electron affinity": -0.29}}], "thresholds": [{"bond dissociation energy at 0 K": "TiH(iPr)3 → TiH(iPr)2 + iPr", "eV": {"ωB97M-V": 2.25, "PBE0-D3(BJ)": 2.17, "r²SCAN-D4": 2.23, "B2GP-PLYP-D3(BJ)": 2.51}, "agreement": "They agree on its sign, and span 0.34 eV (15% of ωB97M-V's).", "of_which_eV": {"zero-point": -0.14, "spin–orbit": 0.0}}, {"dissociative ionisation": "e⁻ + TiH(iPr)3 → TiH(iPr)2⁺ + iPr + 2 e⁻", "eV": {"ωB97M-V": 7.95, "PBE0-D3(BJ)": 7.78, "r²SCAN-D4": 7.7, "B2GP-PLYP-D3(BJ)": 7.92}, "agreement": "They agree on its sign, and span 0.25 eV (3% of ωB97M-V's).", "of_which_eV": {"zero-point": -0.09, "spin–orbit": 0.0}, "dissociation_energy_of_TiH(iPr)3⁺_into_these_in_ωB97M-V_eV": 2.38}, {"dissociative ionisation": "e⁻ + TiH(iPr)3 → TiH(iPr)2 + iPr⁺ + 2 e⁻", "eV": {"ωB97M-V": 9.49, "PBE0-D3(BJ)": 9.55, "r²SCAN-D4": 9.65, "B2GP-PLYP-D3(BJ)": 9.85}, "agreement": "They agree on its sign, and span 0.36 eV (4% of ωB97M-V's).", "of_which_eV": {"zero-point": -0.13, "spin–orbit": 0.0}, "dissociation_energy_of_TiH(iPr)3⁺_into_these_in_ωB97M-V_eV": 3.92}, {"dissociative attachment": "e⁻ + TiH(iPr)3 → TiH(iPr)2⁻ (rearranged) + iPr", "eV": {"ωB97M-V": 1.62, "PBE0-D3(BJ)": 1.67, "r²SCAN-D4": 1.81, "B2GP-PLYP-D3(BJ)": 1.99}, "agreement": "They agree on its sign, and span 0.37 eV (23% of ωB97M-V's).", "of_which_eV": {"zero-point": -0.25, "spin–orbit": 0.0}, "dissociation_energy_of_TiH(iPr)3⁻_into_these_in_ωB97M-V_eV": 2.62}, {"dissociative attachment": "e⁻ + TiH(iPr)3 → TiH(iPr)2 + iPr⁻", "eV": {"ωB97M-V": 2.55, "PBE0-D3(BJ)": 2.58, "r²SCAN-D4": 2.65, "B2GP-PLYP-D3(BJ)": 2.86}, "agreement": "They agree on its sign, and span 0.31 eV (12% of ωB97M-V's).", "of_which_eV": {"zero-point": -0.2, "spin–orbit": 0.0}, "dissociation_energy_of_TiH(iPr)3⁻_into_these_in_ωB97M-V_eV": 3.54}, {"ion pair": "e⁻ + TiH(iPr)3 → TiH(iPr)2⁺ + iPr⁻ + e⁻", "eV": {"ωB97M-V": 8.24, "PBE0-D3(BJ)": 8.19, "r²SCAN-D4": 8.12, "B2GP-PLYP-D3(BJ)": 8.27}, "agreement": "They agree on its sign, and span 0.15 eV (2% of ωB97M-V's).", "of_which_eV": {"zero-point": -0.14, "spin–orbit": 0.0}}]}], "notes": ["In ωB97M-V the lowest dissociative ionisation here is e⁻ + TiH(iPr)3 → TiH(iPr)2⁺ + iPr + 2 e⁻, at 7.95 eV. It's the lowest in the other methods too.", "In ωB97M-V the lowest dissociative attachment here is e⁻ + TiH(iPr)3 → TiH(iPr)2⁻ (rearranged) + iPr, at 1.62 eV. It's the lowest in the other methods too.", "Of the thresholds given, the lowest whose ion keeps its own bonds is e⁻ + TiH(iPr)3 → Ti(iPr)3 + H⁻, at 2.02 eV."]}, "structures": [{"species": "TiH(iPr)3", "spin": "singlet", "in_ωB97X-D3(BJ)": {"parts": [{"part": "Ti", "count": 1, "Hirshfeld_charge_e": 0.44}, {"part": "H", "count": 1, "distances_Å": {"Ti–H": 1.738}, "Hirshfeld_charge_e": -0.19}, {"part": "iPr", "count": 2, "distances_Å": {"Ti–C": 2.057}, "Hirshfeld_charge_e": -0.09}, {"part": "iPr", "count": 1, "distances_Å": {"Ti–C": 2.047}, "Hirshfeld_charge_e": -0.07}], "angles_degrees": {"C–Ti–C": [107, 108, 111], "C–Ti–H": [108, 110, 113]}, "zero_point_energy_eV": 7.711, "atoms_Å": "Ti 0.000 0.000 0.000; H -1.405 -1.024 -0.007; C 1.339 -2.130 -1.473; C 1.449 -0.610 -1.327; C 2.871 -0.117 -1.078; H 1.886 -2.499 -2.360; H 0.294 -2.470 -1.576; H 1.766 -2.645 -0.595; H 1.044 -0.126 -2.243; H 2.915 0.978 -0.959; H 3.295 -0.566 -0.164; H 3.551 -0.383 -1.909; C 1.783 1.184 2.273; C 0.757 0.125 1.898; C 1.222 -1.316 2.135; H 2.095 1.101 3.331; H 1.390 2.203 2.128; H 2.696 1.091 1.660; H -0.196 0.293 2.446; H 1.306 -1.555 3.210; H 2.211 -1.495 1.681; H 0.522 -2.061 1.709; C 0.508 2.859 -1.003; C -0.582 1.886 -0.563; C -1.471 2.424 0.562; H 1.079 2.477 -1.865; H 0.089 3.840 -1.295; H 1.229 3.049 -0.188; H -1.223 1.616 -1.432; H -2.199 1.672 0.916; H -2.057 3.304 0.238; H -0.869 2.738 1.431"}}, {"species": "TiH(iPr)3⁺", "spin": "doublet", "⟨S²⟩_in_ωB97M-V": 0.76, "starts_relaxed": {"by the learned potential": 32, "by DFT": 4}, "in_ωB97X-D3(BJ)": {"parts": [{"part": "Ti", "count": 1, "Hirshfeld_charge_e": 0.38, "Hirshfeld_spin": 0.93}, {"part": "H", "count": 1, "distances_Å": {"Ti–H": 2.122}, "Hirshfeld_charge_e": 0.07, "Hirshfeld_spin": 0.01}, {"part": "iPr", "count": 1, "distances_Å": {"Ti–C": 2.019}, "Hirshfeld_charge_e": 0.16, "Hirshfeld_spin": 0.02}, {"part": "iPr", "count": 1, "distances_Å": {"Ti–C": 2.451}, "Hirshfeld_charge_e": 0.3, "Hirshfeld_spin": 0.04}, {"part": "iPr", "count": 1, "distances_Å": {"Ti–C": 2.02}, "Hirshfeld_charge_e": 0.09, "Hirshfeld_spin": 0.01}], "angles_degrees": {"C–Ti–C": [101, 119, 140], "C–Ti–H": [27, 115, 126]}, "zero_point_energy_eV": 7.917, "atoms_Å": "Ti 0.000 0.000 0.000; H 1.308 -1.612 0.440; C 1.552 1.695 0.963; C 0.086 1.550 1.292; C -0.221 0.602 2.427; H 2.225 1.732 1.836; H 1.753 2.559 0.314; H 1.954 0.792 0.401; H -0.511 2.466 1.248; H 0.498 0.633 3.262; H -0.167 -0.489 2.103; H -1.238 0.730 2.822; C 2.116 -3.278 -0.586; C 1.279 -1.998 -0.617; C 1.807 -0.968 -1.621; H 1.716 -3.995 0.145; H 2.110 -3.756 -1.576; H 3.161 -3.056 -0.319; H 0.232 -2.268 -0.855; H 1.206 -0.032 -1.753; H 2.840 -0.669 -1.390; H 1.786 -1.400 -2.632; C -2.271 -0.746 -0.464; C -1.403 0.011 -1.454; C -1.389 -0.488 -2.888; H -1.780 -0.885 0.555; H -3.215 -0.249 -0.198; H -2.486 -1.775 -0.791; H -1.616 1.102 -1.391; H -0.690 0.096 -3.507; H -2.381 -0.415 -3.362; H -1.083 -1.547 -2.941"}}, {"species": "TiH(iPr)3⁻", "spin": "doublet", "⟨S²⟩_in_ωB97M-V": 0.75, "starts_relaxed": {"by the learned potential": 32, "by DFT": 3}, "in_ωB97X-D3(BJ)": {"parts": [{"part": "Ti", "count": 1, "Hirshfeld_charge_e": 0.3, "Hirshfeld_spin": 0.92}, {"part": "H", "count": 1, "distances_Å": {"Ti–H": 1.842}, "Hirshfeld_charge_e": -0.26, "Hirshfeld_spin": 0.01}, {"part": "iPr", "count": 2, "distances_Å": {"Ti–C": 2.161}, "Hirshfeld_charge_e": -0.34, "Hirshfeld_spin": 0.03}, {"part": "iPr", "count": 1, "distances_Å": {"Ti–C": 2.175}, "Hirshfeld_charge_e": -0.36, "Hirshfeld_spin": 0.02}], "angles_degrees": {"C–Ti–C": [103, 111, 114], "C–Ti–H": [106, 111]}, "zero_point_energy_eV": 7.584, "atoms_Å": "Ti 0.000 0.000 0.000; H -0.879 -1.177 1.112; C 1.787 -0.250 -2.642; C 0.838 -1.010 -1.717; C -0.426 -1.468 -2.454; H 2.061 -0.821 -3.558; H 2.730 0.010 -2.129; H 1.341 0.701 -2.987; H 1.362 -1.909 -1.325; H -1.136 -1.980 -1.776; H -0.967 -0.608 -2.891; H -0.222 -2.170 -3.293; C 2.356 2.105 0.381; C 1.733 0.843 0.978; C 2.791 -0.229 1.253; H 3.192 2.515 0.992; H 1.614 2.915 0.267; H 2.772 1.912 -0.626; H 1.251 1.113 1.946; H 3.602 0.112 1.935; H 3.281 -0.550 0.315; H 2.347 -1.134 1.706; C -0.991 2.388 -1.697; C -1.444 1.548 -0.500; C -1.713 2.428 0.725; H -0.898 1.781 -2.615; H -1.685 3.226 -1.932; H 0.000 2.847 -1.521; H -2.389 1.029 -0.773; H -2.059 1.831 1.589; H -2.479 3.216 0.546; H -0.795 2.952 1.049"}}], "notes_on_the_results": {"doubts": ["In the reference determinant of B2GP-PLYP-D3(BJ), TiH(iPr)3⁺ at the neutral's structure is a mixture of spins (⟨S²⟩ is 0.99, against 0.75 for a pure doublet), which makes B2GP-PLYP-D3(BJ) less sure."]}, "run_times": ["ωB97X-D3(BJ) relaxations of a neutral species, with its vibrations, and its single points in four functionals and with spin–orbit coupling, and its ions at that structure, its Hartree–Fock orbitals and its dipole in small fields, in PySCF, 2 runs (31 to 32 atoms): 1,397 to 1,908 s each on 16 vCPUs (AMD EPYC).", "search over the ions' shapes, conformers and spins, with the learned potential OrbMol-v2, 4 runs (10 to 32 atoms): 55 to 347 s each on 4 vCPUs (AMD EPYC, Intel Xeon).", "ωB97X-D3(BJ) relaxations of a cation, with its vibrations, and its single points in four functionals and with spin–orbit coupling, in PySCF, 2 runs (31 to 32 atoms): 1,761 to 2,229 s each on 16 vCPUs (AMD EPYC).", "ωB97X-D3(BJ) relaxations of an anion, with its vibrations, and its single points in four functionals and with spin–orbit coupling, in PySCF, 2 runs (31 to 32 atoms): 2,759 to 4,488 s each on 16 vCPUs (AMD EPYC).", "ωB97X-D3(BJ) relaxations of a neutral species, with its vibrations, and its single points in four functionals and with spin–orbit coupling, and its ions at that structure, its Hartree–Fock orbitals and its dipole in small fields, in PySCF, 2 runs (1 to 10 atoms): 6 to 272 s each on 4 vCPUs (AMD EPYC).", "ωB97X-D3(BJ) relaxations of a cation, with its vibrations, and its single points in four functionals and with spin–orbit coupling, in PySCF, 2 runs (1 to 10 atoms): 4 to 163 s each on 4 vCPUs (AMD EPYC).", "ωB97X-D3(BJ) relaxations of an anion, with its vibrations, and its single points in four functionals and with spin–orbit coupling, in PySCF, 2 runs (1 to 10 atoms): 4 to 250 s each on 4 vCPUs (AMD EPYC).", "search over shapes, conformers and spins, with the learned potential OrbMol-v2 (22 atoms): 123 s on 4 vCPUs (AMD EPYC).", "ωB97X-D3(BJ) relaxations of a neutral species, with its vibrations, and its single points in four functionals and with spin–orbit coupling, and its ions at that structure, its Hartree–Fock orbitals and its dipole in small fields, in PySCF (22 atoms): 1,753 s on 8 vCPUs (Intel Xeon).", "ωB97X-D3(BJ) relaxations of a cation, with its vibrations, and its single points in four functionals and with spin–orbit coupling, in PySCF (22 atoms): 791 s on 8 vCPUs (AMD EPYC).", "ωB97X-D3(BJ) relaxations of an anion, with its vibrations, and its single points in four functionals and with spin–orbit coupling, in PySCF (22 atoms): 3,252 s on 8 vCPUs (Intel Xeon)."]}